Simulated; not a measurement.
{"step": "CH3C(O)CHCCHC* + O* → CH2C(O)CHCCHC* + OH*", "face": "Ir(111)", "about": "Part of a network of reactions for the thermal atomic layer deposition of Ir on itself. The slab was cut from the crystal at rev-vdW-DF2's lattice (a = 3.859 Å), and is 11.1 Å thick, with its lowest 67% of atoms held. In rev-vdW-DF2's tests of this slab with Cl, CO and an adatom, a finer k-mesh than the energies' moved an energy of adsorption by up to 0.02 eV (1.0%), a wider cell (where the site was the same) by 0.05 eV (2.3%), and more held layers by 0.06 eV (2.9%), where the percentages are of those energies' mean size.", "method": "Plane-wave PAW DFT in our DFT code. rev-vdW-DF2 made the structures and vibrations, from starts that learned potentials proposed, and r²SCAN+rVV10, optB88-vdW and RPBE are single points on those structures. optB88-vdW is close kin to rev-vdW-DF2, so their agreement shows little, and RPBE has no dispersion, so it binds large fragments too weakly. A star marks what is adsorbed. Each fragment is alone in its cell on a clean face, where a film that grows is crowded and rough. Energies are electronic, with no zero-point energy unless they say so. The slab is Ir96, with its lowest 64 atoms held, in a cell of 1.03 nm² by 30 Å, with a dipole correction. Its k-mesh is 2×2 shifted for structures and 3×3 shifted for energies, which are extrapolated from a Gaussian smearing of 0.2 eV. Each energy had a search for lower electronic states. rev-vdW-DF2's also tested for a magnet, and the other methods have spin only where it found one. Wavenumbers are with the slab held still, so by the reduced mass the stretch of a bond to one of its atoms is too low, by up to about half where that atom is much the lighter. Reactants and products are each at their lowest found, and apart, from runs that aren't among those timed here. Atoms count as bonded within 1.22 times the sum of their covalent radii plus 0.1 Å, and hollows of different stacking aren't told apart.", "search": "The learned potential PET-MAD began 18 scans and 40 guesses with the bonds half made, and refined the lowest, which it also tried at 24 other places. Another learned potential climbed from 32 copies of the lowest tops. DFT tried 3 of the lowest paths, and a lower one may exist. Moves between sites and conformers are taken to be faster than the step. One calculator jumped between all these structures, which is the likely cause of any warning on its trajectory's energy.", "known_errors": ["Against 15 barriers of small molecules on Ru, Rh, Ir and NiAl, derived from measurements (three are those of functionals that match molecular beams, one of them RPBE), the mean absolute error was 0.41 eV (46% of the mean size) in rev-vdW-DF2, 0.50 (55%) in r²SCAN+rVV10, 0.35 (39%) in optB88-vdW and 0.16 (18%) in RPBE. On average rev-vdW-DF2 put the 7 from the gas 0.56 eV (77%) too low, the 5 splittings on the surface 0.29 eV (31%) too low and the 3 recombinations 0.28 eV (22%) too high. In rev-vdW-DF2, 29 differences between them of over 0.2 eV (0.87 on average) were 58% off, and 86% had the right sign. So rev-vdW-DF2 missed our pass mark (0.2 eV and 25%, with differences under 50% off and 85% right in sign). RPBE met it. Trends between faces are barely tested. No measured case had a halogen, a precursor or a large ligand, or was on Mo or a silicide.", "A random 162 steps were searched again on PET-MAD alone, about three times as hard and from another seed. In rev-vdW-DF2 its top was over 0.1 eV lower (about 14% of a typical barrier) in 24, and that much higher in 11. Only 10 of the lower ones were converged saddles that lead to the products, and those were at most 0.5 eV lower.", "As a test of the program alone, VASP made r²SCAN+rVV10 single points on the same structures for 1099 steps of smaller fragments without spin. Its barriers differed from our DFT code's by a mean 0.004 eV (0.6% of their mean size), and by at most 0.03."], "outcome": "The top is a saddle that was converged on DFT's forces, with a negative curvature along its mode. DFT relaxations from its two sides gave the structures before and after it. Those could stop at 0.05 eV/Å, so either may be a shelf and no true minimum.", "top_above_the_reactants_eV": {"rev-vdW-DF2": 1.05, "r²SCAN+rVV10": 1.06, "optB88-vdW": 1.06, "RPBE": 1.25, "range": "0.20 eV, 18% of their mean size (0.01 eV without RPBE)"}, "reaction_energy_eV": {"rev-vdW-DF2": 0.11, "r²SCAN+rVV10": -0.01, "optB88-vdW": 0.17, "RPBE": 0.4, "range": "0.41 eV, 238% of their mean size (0.18 eV without RPBE)", "signs": "too near zero to tell"}, "rates": {"about": "By transition-state theory, at kT/h over the highest in free energy of the top and the two sides, with no tunnelling, diffusion or count of equivalent paths. Where two fragments meet, a constant is per site, and is to be multiplied by both coverages. The adsorbate's atoms vibrate harmonically on a rigid slab, with imaginary modes and those under 50 cm⁻¹ raised to that, which understates the entropy of what is loosely bound.", "°C": [200, 300, 400], "forward": {"rev-vdW-DF2_zero_point_change_to_the_top_eV": -0.13, "rev-vdW-DF2_prefactor_over_the_top_at_300_°C_per_s": "7.7e+11", "log10_rate_constant_per_s": {"rev-vdW-DF2": [2.1, 3.8, 5.0], "r²SCAN+rVV10": [1.9, 3.7, 4.9], "optB88-vdW": [1.9, 3.7, 4.9], "RPBE": [0.0, 2.1, 3.5], "range": [2.1, 1.7, 1.5], "range_without_RPBE": [0.2, 0.1, 0.1]}}, "backward": {"rev-vdW-DF2_zero_point_change_to_the_top_eV": -0.11, "rev-vdW-DF2_prefactor_over_the_top_at_300_°C_per_s": "5.7e+12", "log10_rate_constant_per_s": {"rev-vdW-DF2": [3.9, 5.5, 6.6], "r²SCAN+rVV10": [2.5, 4.3, 5.6], "optB88-vdW": [4.5, 5.9, 7.0], "RPBE": [5.0, 6.3, 7.3], "range": [2.5, 2.0, 1.7], "range_without_RPBE": [2.0, 1.6, 1.4]}}}, "in_rev-vdW-DF2": {"apart": {"CH3C(O)CHCCHC*": "C to 3 Ir; C to 1 Ir (×2); C to 2 Ir; O to 1 Ir", "O*": "O to 3 Ir", "CH2C(O)CHCCHC*": "C to 3 Ir; C to 1 Ir (×3); C to 2 Ir; O to 1 Ir", "OH*": "O to 2 Ir"}, "along_the_path": {"before": {"eV_against_the_top_on_the_structures_mesh": -1.03, "parting_C8–H9_Å": 1.11, "forming_H9–O13_Å": 2.56, "bonded": "C to 3 Ir; C to 1 Ir (×2); C to 2 Ir; O to 1 Ir; O to 3 Ir"}, "top": {"eV_against_the_top_on_the_structures_mesh": 0.0, "parting_C8–H9_Å": 1.59, "forming_H9–O13_Å": 1.11, "bonded": "C to 3 Ir; C to 1 Ir (×2); C to 2 Ir; O to 1 Ir; O to 2 Ir"}, "after": {"eV_against_the_top_on_the_structures_mesh": -0.03, "parting_C8–H9_Å": 2.0, "forming_H9–O13_Å": 1.01, "bonded": "C to 3 Ir; C to 1 Ir (×2); C to 2 Ir; O to 1 Ir; O to 2 Ir"}}, "at_the_top": {"bonds_to_the_slab_Å": {"C1–Ir(s)": [1.97, 2.04, 2.13], "C2–Ir(s)": [2.17], "C4–Ir(s)": [2.05, 2.33], "C5–Ir(s)": [2.17], "O12–Ir(s)": [2.06], "O13–Ir(s)": [2.12, 2.14]}, "own_bonds_Å": {"C1–C2": 1.44, "C2–C4": 1.46, "C4–C5": 1.47, "C5–C7": 1.48, "C7–C8": 1.4, "C7–O12": 1.31}, "bader_charge_e": -1.46, "bader_charges_e": {"C1": -0.37, "C2": -0.06, "C4": -0.17, "C5": -0.1, "C7": 0.69, "C8": -0.15, "O12": -1.03, "O13": -0.94}, "work_function_eV": {"clean": 5.75, "with_it": 5.0}, "d_band_centre_of_the_bonded_atoms_when_clean_eV": -2.13, "largest_move_of_a_slab_atom_Å": 0.15, "wavenumbers_cm-1": "385i 147 158 203 256 270 315 341 361 417 446 462 505 510 555 564 587 645 667 685 852 882 931 962 986 1057 1076 1119 1156 1207 1269 1296 1339 1406 1551 2973 3029 3040 3134", "structure_Å": "C1 0.00 0.00 1.33; C2 -0.90 0.82 2.10; H3 -1.52 0.40 2.90; C4 -1.07 2.22 1.70; C5 -2.31 2.89 2.12; H6 -3.00 2.23 2.68; C7 -2.44 4.29 2.59; C8 -3.49 4.59 3.47; H9 -4.65 4.51 2.39; H10 -3.88 3.80 4.11; H11 -3.58 5.62 3.82; O12 -1.68 5.25 2.12; O13 -5.37 4.55 1.55; Ir(s) 1.35 0.66 0.06; Ir(s) -0.10 -1.66 0.14; Ir(s) -1.57 0.66 0.04; Ir(s) -0.07 3.03 0.11; Ir(s) -2.86 3.03 0.03; Ir(s) -1.47 5.40 0.08; Ir(s) -5.57 3.03 0.05; Ir(s) -4.24 5.44 -0.01"}}, "run_times": ["a search for a fragment's poses with the learned potential PET-MAD (108 atoms): 947 s on 16 vCPUs (AMD EPYC).", "a search for a step's saddles with the learned potential PET-MAD (109 atoms): 2,004 s on 16 vCPUs (AMD EPYC).", "rev-vdW-DF2 search for a saddle and its ends in our DFT code, with the learned potential PET-MAD choosing the steps (109 atoms): 1,371 s on 16 vCPUs (AMD EPYC).", "rev-vdW-DF2 relaxation of a slab in our DFT code (96 atoms): 58 s on 16 vCPUs (AMD EPYC).", "rev-vdW-DF2 single point on a slab in our DFT code, with a search for lower electronic states, 3 runs (96 to 109 atoms): 37 to 735 s each on 16 vCPUs (AMD EPYC).", "r²SCAN+rVV10 single point on a slab in our DFT code, with a search for lower electronic states, 2 runs (96 to 109 atoms): 276 to 385 s each on 16 vCPUs (AMD EPYC).", "optB88-vdW single point on a slab in our DFT code, with a search for lower electronic states, 2 runs (96 to 109 atoms): 70 to 152 s each on 16 vCPUs (AMD EPYC).", "RPBE single point on a slab in our DFT code, with a search for lower electronic states, 2 runs (96 to 109 atoms): 52 to 95 s each on 16 vCPUs (AMD EPYC).", "searches for saddles and their ends with a learned potential, and not DFT (109 atoms): 7 s on one shared H100.", "rev-vdW-DF2 force constants of an adsorbate by finite differences in our DFT code, 3 runs (109 atoms): 720 to 1,034 s each on 16 vCPUs (AMD EPYC)."]}